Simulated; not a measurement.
{"material": "TaMoN on BAs(001)", "family": "metallic compounds on III–V and II–VI semiconductors", "design": {"semiconductor": "BAs", "face": "(001)", "contact": "TaMoN"}, "name": "TaMoN on BAs(001)", "semiconductor": "BAs", "semiconductor_face": "(001)", "contact": "TaMoN", "contact_structure": "relaxed from COD 1525430", "contact_space_group": "P4/nmm", "spin": "none, so any magnetic order is left out", "terminating_element": null, "segregated_element": null, "method": "Periodic cells of alternating semiconductor and contact, each with two interfaces and its own orientation of the contact, which takes the strain. The learned potential PET-MAD chose each cell's endings and arrangement. Our DFT code then relaxed all but the semiconductor's middle in r²SCAN (PAW, 480 eV). A barrier joins r²SCAN's Fermi level to the bulk's HSE06 band edges through the electrostatic potential in that middle, with spin–orbit coupling in the valence edge. It and the interface energy are means of the cell's two interfaces. The interface energy is against the bulk semiconductor and the strained contact, whose strain energy is the learned potential's, at the chemical potentials given, which are in the middle of any range that is left free, and against the pure element for any added atoms. That with no reservoir has each cell at the potentials that favour it least, of those that the two crystals allow. A relaxation has settled once its forces are under 0.12 eV/Å and the next step promises under 0.03 eV, or once they are under 0.35 eV/Å and two steps have gained under 0.03 eV.", "check_against_measurements": {"summary": "This method failed its comparison with measurements on such contacts. Against 47 published barriers of cleanly laid contacts on III–V crystals, nearly all pure metals and two on an antimony-covered face, it was 0.30 eV off (root mean square), and 0.19 eV too low on average. The difference between two contacts on one crystal was 0.22 eV off, which is worse than the 0.17 eV of predicting none, though the difference between two semiconductors under one metal did beat that. These compounds, the ordered alloys and interface energies are unchecked. So these values are this method's, and aren't known to be a real contact's.", "properties": {}}, "notes": ["with one cell, the barrier is that of the arrangement found, and another search could give a different one", "arsenic's chemical potential is against its layers as r²SCAN relaxed them, which lie much further apart than in grey arsenic", "every interface is clean and at 0 K; the search lets the outer 3 to 4 Å of each crystal mix, which for a reactive metal can take up most or all of the contact, as that may be only 11 Å thick", "the search is short and can miss the lowest arrangement, and the barriers have no image lowering or band bending", "the k-mesh is shifted to leave out the zone's centre, so states at a band's very edge aren't sampled; a negative barrier means that the Fermi level lies in the band, and its size is rough", "VASP supplied the band edges' small steps from the k-mesh to the true extrema, and the spin–orbit shift"], "caution": "Some of these results are doubtful; see the notes after them.", "electron_barrier_eV": 1.32, "hole_barrier_eV": 0.44, "hse06_band_gap_eV": 1.76, "interface_energy_J_per_m2": 0.09, "interface_energy_with_no_reservoir_J_per_m2": 2.03, "values_are": "means over the cells", "cells_without_a_result": 0, "barrier_standard_error_eV": 0.14, "barrier_standard_error_is": "from the 0.14 eV by which such a contact's cells usually scatter", "chemical_potentials_against_the_elements_eV": {"B": -0.1, "As": -0.1, "Ta": -0.89, "Mo": -0.89, "N": -0.89}, "cells": [{"contact_face": "(001)", "contact_strains_percent": [-1.6, -1.6], "area_angstrom2": 45.8, "formula": "As36B32Mo20N30Ta28", "electron_barrier_eV": 1.32, "hole_barrier_eV": 0.44, "interface_energy_J_per_m2": 0.09, "k_mesh": [4, 4, 1], "largest_force_eV_per_angstrom": 0.202, "relaxation_settled": true, "thickest_mixed_layer_angstrom": 0.0, "contact_atoms": 78, "contact_atoms_over_3.6_angstrom_from_the_semiconductors": 60, "structure_from_the_learned_potential": {"lattice_angstrom": [[6.769, 0.0, 0.0], [0.0, 6.769, 0.0], [-1.984, 0.183, 42.259]], "species": ["Ta", "Ta", "Ta", "Ta", "Ta", "N", "N", "N", "N", "N", "N", "N", "N", "N", "N", "Ta", "Ta", "Ta", "Ta", "As", "As", "As", "As", "B", "B", "B", "B", "As", "As", "As", "As", "B", "B", "B", "B", "As", "As", "As", "As", "B", "B", "B", "B", "As", "As", "As", "As", "B", "B", "B", "B", "As", "As", "As", "As", "B", "B", "B", "B", "As", "As", "As", "As", "B", "B", "B", "B", "As", "As", "As", "As", "B", "B", "B", "B", "As", "As", "As", "As", "B", "B", "B", "B", "As", "As", "As", "As", "Ta", "Ta", "Ta", "Ta", "N", "N", "N", "N", "N", "N", "N", "N", "N", "N", "Ta", "Ta", "Ta", "Ta", "Ta", "Mo", "Mo", "Mo", "Mo", "Mo", "Mo", "Mo", "Mo", "Mo", "Mo", "Ta", "Ta", "Ta", "Ta", "Ta", "N", "N", "N", "N", "N", "N", "N", "N", "N", "N", "Ta", "Ta", "Ta", "Ta", "Ta", "Mo", "Mo", "Mo", "Mo", "Mo", "Mo", "Mo", "Mo", "Mo", "Mo"], "cartesian_positions_angstrom": [[3.763, 5.136, -13.875], [5.078, 2.394, -13.857], [6.468, 6.468, -13.86], [1.124, 3.798, -13.838], [2.411, 1.03, -13.831], [1.741, 5.8, -13.665], [0.368, 1.744, -13.62], [5.828, 4.419, -13.623], [4.436, 0.387, -13.595], [3.1, 3.084, -13.591], [3.902, 5.098, -11.739], [1.102, 3.685, -11.612], [2.339, 1.125, -11.602], [5.078, 2.436, -11.551], [6.286, 6.531, -11.528], [0.283, 1.633, -11.513], [6.026, 4.575, -11.486], [3.143, 3.279, -11.148], [4.048, 0.271, -11.078], [3.348, 5.102, -9.118], [3.461, 1.773, -8.973], [6.684, 4.604, -8.915], [0.064, 2.061, -8.887], [1.677, 5.05, -7.838], [5.014, 5.012, -7.776], [1.75, 1.721, -7.759], [5.112, 1.756, -7.747], [1.668, 6.756, -6.64], [5.087, 6.761, -6.637], [1.749, 3.402, -6.55], [5.041, 3.394, -6.505], [3.382, 3.386, -5.32], [3.379, 6.761, -5.429], [0.013, 3.398, -5.38], [-0.006, 6.768, -5.41], [3.385, 5.091, -4.181], [3.379, 1.675, -4.186], [0.005, 5.087, -4.191], [0.002, 1.692, -4.198], [5.077, 1.692, -2.992], [5.077, 5.077, -2.992], [1.692, 1.692, -2.992], [1.692, 5.077, -2.992], [5.077, 3.384, -1.795], [5.077, 6.769, -1.795], [1.692, 3.384, -1.795], [1.692, 6.769, -1.795], [0.0, 6.769, -0.598], [0.0, 3.384, -0.598], [3.384, 6.769, -0.598], [3.384, 3.384, -0.598], [0.0, 1.692, 0.598], [0.0, 5.077, 0.598], [3.384, 1.692, 0.598], [3.384, 5.077, 0.598], [1.692, 5.077, 1.795], [1.692, 1.692, 1.795], [5.077, 5.077, 1.795], [5.077, 1.692, 1.795], [1.692, 6.769, 2.992], [1.692, 3.384, 2.992], [5.077, 6.769, 2.992], [5.077, 3.384, 2.992], [3.376, 3.375, 4.19], [3.38, 6.763, 4.188], [0.004, 3.389, 4.188], [0.006, 6.774, 4.185], [3.372, 5.068, 5.383], [3.377, 1.68, 5.39], [0.016, 5.087, 5.382], [-0.0, 1.697, 5.384], [5.079, 5.08, 6.529], [1.682, 1.682, 6.584], [5.077, 1.692, 6.583], [1.694, 5.073, 6.626], [5.111, 3.431, 7.733], [5.05, 6.731, 7.742], [1.715, 3.341, 7.807], [1.659, 0.026, 7.833], [3.451, 3.444, 8.955], [0.013, 3.32, 8.982], [3.386, 0.067, 8.984], [6.68, 6.694, 9.004], [3.254, 5.158, 10.126], [6.389, 1.611, 10.148], [3.787, 1.792, 10.15], [0.03, 4.957, 10.234], [1.926, 5.262, 12.334], [5.834, 4.178, 12.703], [3.194, 2.384, 12.73], [0.286, 1.248, 12.748], [2.356, 0.51, 12.797], [1.141, 3.279, 12.807], [6.599, 6.039, 12.895], [3.828, 4.484, 12.897], [5.171, 2.018, 12.95], [1.784, 5.292, 14.84], [5.862, 3.962, 14.847], [3.122, 2.564, 14.859], [0.438, 1.273, 14.868], [4.488, 6.646, 14.93], [2.477, 0.501, 15.07], [3.817, 4.642, 15.092], [6.512, 6.01, 15.122], [1.128, 3.304, 15.128], [5.149, 1.891, 15.143], [1.787, 5.302, 17.048], [5.843, 3.955, 17.033], [3.133, 2.586, 17.028], [0.43, 1.239, 17.032], [4.482, 6.648, 17.095], [1.107, 3.267, 18.573], [5.167, 1.919, 18.58], [2.454, 0.563, 18.584], [6.524, 5.974, 18.584], [3.811, 4.619, 18.583], [1.785, 5.302, 20.435], [5.848, 3.947, 20.434], [3.141, 2.597, 20.435], [0.433, 1.243, 20.435], [4.495, 6.658, 20.438], [1.11, 3.272, 20.779], [5.171, 1.918, 20.781], [2.464, 0.565, 20.782], [6.524, 5.98, 20.783], [3.817, 4.627, 20.782], [1.785, 5.304, 22.732], [5.848, 3.951, 22.736], [3.14, 2.597, 22.737], [0.432, 1.243, 22.734], [4.495, 6.659, 22.734], [1.11, 3.274, 23.076], [5.17, 1.921, 23.076], [2.464, 0.566, 23.077], [6.524, 5.981, 23.075], [3.816, 4.628, 23.076], [1.786, 5.299, 24.936], [5.84, 3.944, 24.94], [3.137, 2.594, 24.945], [0.427, 1.245, 24.934], [4.487, 6.659, 24.935], [1.106, 3.267, 26.469], [5.166, 1.918, 26.491], [2.451, 0.563, 26.464], [6.523, 5.98, 26.428], [3.819, 4.622, 26.483]]}, "structure_relaxed_in_r2scan": {"lattice_angstrom": [[6.769, 0.0, 0.0], [0.0, 6.769, 0.0], [-2.337, 0.288, 42.227]], "species": ["Ta", "Ta", "Ta", "Ta", "Ta", "N", "N", "N", "N", "N", "N", "N", "N", "N", "N", "Ta", "Ta", "Ta", "Ta", "As", "As", "As", "As", "B", "B", "B", "B", "As", "As", "As", "As", "B", "B", "B", "B", "As", "As", "As", "As", "B", "B", "B", "B", "As", "As", "As", "As", "B", "B", "B", "B", "As", "As", "As", "As", "B", "B", "B", "B", "As", "As", "As", "As", "B", "B", "B", "B", "As", "As", "As", "As", "B", "B", "B", "B", "As", "As", "As", "As", "B", "B", "B", "B", "As", "As", "As", "As", "Ta", "Ta", "Ta", "Ta", "N", "N", "N", "N", "N", "N", "N", "N", "N", "N", "Ta", "Ta", "Ta", "Ta", "Ta", "Mo", "Mo", "Mo", "Mo", "Mo", "Mo", "Mo", "Mo", "Mo", "Mo", "Ta", "Ta", "Ta", "Ta", "Ta", "N", "N", "N", "N", "N", "N", "N", "N", "N", "N", "Ta", "Ta", "Ta", "Ta", "Ta", "Mo", "Mo", "Mo", "Mo", "Mo", "Mo", "Mo", "Mo", "Mo", "Mo"], "cartesian_positions_angstrom": [[3.774, 5.126, -13.884], [5.085, 2.385, -13.854], [6.492, 6.457, -13.83], [1.149, 3.789, -13.852], [2.431, 1.008, -13.857], [1.753, 5.79, -13.646], [0.388, 1.732, -13.629], [5.844, 4.406, -13.644], [4.454, 0.371, -13.55], [3.117, 3.075, -13.552], [3.972, 5.062, -11.74], [1.114, 3.657, -11.627], [2.362, 1.122, -11.63], [5.081, 2.404, -11.59], [6.304, 6.519, -11.532], [0.342, 1.604, -11.529], [6.023, 4.556, -11.533], [3.105, 3.281, -11.165], [4.07, 0.276, -11.136], [3.356, 5.103, -9.12], [3.451, 1.763, -9.004], [6.697, 4.621, -8.922], [0.05, 2.066, -8.885], [1.696, 5.05, -7.845], [5.01, 5.008, -7.797], [1.752, 1.717, -7.779], [5.093, 1.756, -7.768], [1.668, 6.758, -6.639], [5.082, 6.76, -6.645], [1.754, 3.395, -6.561], [5.039, 3.389, -6.517], [3.385, 3.385, -5.323], [3.379, 6.76, -5.431], [0.014, 3.394, -5.392], [-0.008, 6.766, -5.415], [3.386, 5.09, -4.182], [3.38, 1.673, -4.187], [0.005, 5.083, -4.196], [0.001, 1.691, -4.203], [5.077, 1.692, -2.992], [5.077, 5.077, -2.992], [1.692, 1.692, -2.992], [1.692, 5.077, -2.992], [5.077, 3.384, -1.795], [5.077, 6.769, -1.795], [1.692, 3.384, -1.795], [1.692, 6.769, -1.795], [0.0, 6.769, -0.598], [0.0, 3.384, -0.598], [3.384, 6.769, -0.598], [3.384, 3.384, -0.598], [0.0, 1.692, 0.598], [0.0, 5.077, 0.598], [3.384, 1.692, 0.598], [3.384, 5.077, 0.598], [1.692, 5.077, 1.795], [1.692, 1.692, 1.795], [5.077, 5.077, 1.795], [5.077, 1.692, 1.795], [1.692, 6.769, 2.992], [1.692, 3.384, 2.992], [5.077, 6.769, 2.992], [5.077, 3.384, 2.992], [3.37, 3.376, 4.192], [3.374, 6.766, 4.192], [0.004, 3.384, 4.191], [0.004, 6.774, 4.189], [3.367, 5.071, 5.386], [3.383, 1.685, 5.401], [0.015, 5.084, 5.38], [0.008, 1.695, 5.398], [5.075, 5.08, 6.526], [1.693, 1.673, 6.615], [5.076, 1.7, 6.59], [1.681, 5.071, 6.629], [5.094, 3.439, 7.746], [5.05, 6.736, 7.736], [1.717, 3.355, 7.821], [1.685, -0.001, 7.863], [3.435, 3.444, 8.982], [-0.0, 3.356, 8.985], [3.425, -0.008, 9.027], [6.676, 6.719, 8.99], [3.475, 5.104, 10.312], [6.337, 1.648, 10.118], [3.714, 1.754, 10.122], [0.061, 5.019, 10.205], [1.614, 5.383, 12.338], [5.365, 4.429, 12.348], [2.908, 2.465, 12.729], [-0.05, 1.376, 12.756], [1.999, 0.628, 12.762], [0.775, 3.4, 12.769], [6.242, 6.134, 12.835], [3.401, 4.539, 12.937], [4.876, 2.229, 12.846], [1.423, 5.394, 14.74], [5.494, 4.06, 14.763], [2.756, 2.662, 14.831], [0.091, 1.352, 14.851], [4.141, 6.758, 14.849], [2.142, 0.588, 15.041], [3.476, 4.734, 15.084], [6.127, 6.079, 15.07], [0.741, 3.424, 15.046], [4.808, 2.024, 15.06], [1.431, 5.4, 16.975], [5.499, 4.043, 16.983], [2.777, 2.686, 16.965], [0.093, 1.346, 16.962], [4.148, 6.763, 17.025], [0.759, 3.371, 18.528], [4.826, 2.017, 18.536], [2.118, 0.664, 18.535], [6.184, 6.075, 18.532], [3.468, 4.722, 18.531], [1.446, 5.4, 20.39], [5.505, 4.045, 20.39], [2.797, 2.692, 20.391], [0.092, 1.338, 20.392], [4.153, 6.753, 20.392], [0.768, 3.369, 20.747], [4.829, 2.015, 20.75], [2.123, 0.66, 20.749], [6.184, 6.076, 20.747], [3.476, 4.722, 20.749], [1.444, 5.399, 22.68], [5.505, 4.046, 22.679], [2.796, 2.691, 22.683], [0.09, 1.339, 22.682], [4.151, 6.753, 22.683], [0.766, 3.369, 23.037], [4.828, 2.017, 23.035], [2.121, 0.66, 23.035], [6.182, 6.077, 23.034], [3.473, 4.721, 23.036], [1.447, 5.398, 24.897], [5.505, 4.046, 24.894], [2.797, 2.685, 24.901], [0.092, 1.341, 24.898], [4.152, 6.755, 24.894], [0.771, 3.362, 26.448], [4.823, 2.024, 26.47], [2.13, 0.661, 26.451], [6.178, 6.083, 26.406], [3.486, 4.712, 26.46]]}}], "notes_on_the_results": {"notes": ["in cell 1 the two interfaces together are rich in the semiconductor's anions, as the search could choose among a face's endings and add atoms; a real contact with fewer to draw on could have another barrier", "the search could add or remove atoms at the chemical potentials given, as if from a reservoir, and the interface energy includes what that gained; had the two crystals been their only source, with pure elements left over, the same cells would give 2.03 J/m², or less if those elements reacted in turn"]}, "run_times": ["structure search with the learned potential PET-MAD (146 atoms): 862 s on 16 vCPUs (AMD EPYC).", "r²SCAN relaxation in our DFT code (146 atoms): 281 s on 16 vCPUs (AMD EPYC).", "r²SCAN single point in our DFT code (146 atoms): 924 s on 16 vCPUs (Intel Xeon)."]}